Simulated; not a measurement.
{"formula": "K2GeO2", "space_group": "P-1", "property": "electric field gradients and quadrupole couplings", "method": {"name": "r²SCAN", "program": "dft", "known_error": "In our tests on 74 crystals, 83 quadrupole couplings of various elements lay typically 10% from the measured ones, and within 25% four times in five, though small ones can be far off."}, "notes": ["The gradients are for atoms at rest. Vzz is the tensor's principal value of largest size. A coupling is the size of eQVzz/h, for the isotope's tabulated quadrupole moment Q (Stone, IAEA, INDC(NDS)-0833, 2021). A site's number counts its element's sites in the structure's order.", "The remaining notes are on the crystal's structure and ground state.", "The gap in r²SCAN is typically 20 to 30% too narrow, by our tests."], "caution": "Some of these results are doubtful; see the notes after them.", "values": {"sites": {"K1": {"Vzz_1e21_V_per_m2": 3.1, "asymmetry": 0.71, "Vzz_axis": "at 57° to its shortest bond (to O)", "isotope": "39K", "quadrupole_coupling_size_MHz": 4.51, "highest_NQR_line_MHz": 2.44}, "K2": {"Vzz_1e21_V_per_m2": -2.6, "asymmetry": 0.43, "Vzz_axis": "at 12° to its shortest bond (to O)", "isotope": "39K", "quadrupole_coupling_size_MHz": 3.8, "highest_NQR_line_MHz": 1.96}, "K3": {"Vzz_1e21_V_per_m2": -3.38, "asymmetry": 0.64, "Vzz_axis": "at 56° to its shortest bond (to O)", "isotope": "39K", "quadrupole_coupling_size_MHz": 4.93, "highest_NQR_line_MHz": 2.63}, "K4": {"Vzz_1e21_V_per_m2": -2.94, "asymmetry": 0.5, "Vzz_axis": "at 57° to its shortest bond (to O)", "isotope": "39K", "quadrupole_coupling_size_MHz": 4.29, "highest_NQR_line_MHz": 2.23}, "Ge1": {"Vzz_1e21_V_per_m2": -19.4, "asymmetry": 0.73, "isotope": "73Ge", "quadrupole_coupling_size_MHz": 91.9, "highest_NQR_line_MHz": 14.6}, "Ge2": {"Vzz_1e21_V_per_m2": -19.4, "asymmetry": 0.71, "isotope": "73Ge", "quadrupole_coupling_size_MHz": 91.8, "highest_NQR_line_MHz": 14.7}, "O1": {"Vzz_1e21_V_per_m2": -6.78, "asymmetry": 0.76, "isotope": "17O", "quadrupole_coupling_size_MHz": 4.2, "highest_NQR_line_MHz": 1.16}, "O2": {"Vzz_1e21_V_per_m2": 6.28, "asymmetry": 0.44, "isotope": "17O", "quadrupole_coupling_size_MHz": 3.89, "highest_NQR_line_MHz": 1.13}, "O3": {"Vzz_1e21_V_per_m2": 6.36, "asymmetry": 0.43, "isotope": "17O", "quadrupole_coupling_size_MHz": 3.94, "highest_NQR_line_MHz": 1.14}, "O4": {"Vzz_1e21_V_per_m2": -6.44, "asymmetry": 0.9, "isotope": "17O", "quadrupole_coupling_size_MHz": 3.99, "highest_NQR_line_MHz": 1.07}}}, "structure": {"cell": {"a": 6.84, "b": 7.122, "c": 9.791, "alpha": 74.93, "beta": 72.36, "gamma": 61.99}, "sites": [["K", "2i", 0.0044, 0.2414, 0.0243], ["K", "2i", 0.025, 0.5316, 0.6802], ["K", "2i", 0.4598, 0.4252, 0.3663], ["K", "2i", 0.486, 0.9588, 0.2943], ["Ge", "2i", 0.0621, 0.0485, 0.6083], ["Ge", "2i", 0.4846, 0.6894, 0.0351], ["O", "2i", 0.1863, 0.8219, 0.4883], ["O", "2i", 0.2161, 0.2063, 0.5175], ["O", "2i", 0.3109, 0.398, 0.8555], ["O", "2i", 0.346, 0.4889, 0.1154]], "relaxed_in": "r²SCAN", "starting_structure": "a guess, made by putting other elements into another crystal's structure, and relaxing or resizing it with learned potentials"}, "ground_state": {"method": "r²SCAN", "program": "dft", "energy_above_hull_meV_per_atom": 51, "magnetic_order": "none"}, "notes_on_the_results": {"notes": ["Where the asymmetry is near 1, Vzz's sign and axis say little."]}, "run_times": {"this_property": ["r²SCAN single point with electric field gradients (20 atoms, 120 k-points): 21 s on 16 vCPUs (Intel Xeon)."]}}